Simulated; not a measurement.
{"formula": "SrCrO4", "space_group": "I4_1/a", "property": "refractive index and optical absorption", "method": {"name": "r²SCAN by independent particles, moved to HSE06's gap, without excitons, local fields, phonons or spin–orbit coupling", "program": "dft", "known_error": "In our tests on 54 crystals with direct gaps over 1.2 eV, it missed the refractive index measured below the gap by 3% on average, while Abbe numbers were about a quarter too high, and absorption near the edge was often only half the measured."}, "notes": ["The chromate ion also absorbs light below this gap, by an excitation within the ion, so the gap is no edge of absorption. The onsets and the Abbe number are then too high, and the index too low.", "The onsets share the error of HSE06's gap. We have no test on chromates, and in our tests on 35 oxides of other early transition metals with wide gaps, HSE06 lay 1.0 eV above the measured edge of absorption on average.", "Coordinates of k are in the reciprocal axes of the conventional cell.", "The remaining notes are on the crystal's structure and ground state.", "In a chromate or an alkali metal's vanadate, the gap in r²SCAN can be too wide, as four were by 15 to 23% in our tests."], "values": {"refractive_index_at_long_wavelengths": 2.08, "electronic_permittivity": 4.31, "refractive_index_at_589_nm": 2.16, "refractive_index_at_589_nm_by_polarisation": {"across c": 2.18, "along c": 2.13}, "birefringence_at_long_wavelengths": 0.044, "birefringence_at_589_nm": 0.046, "abbe_number": 17, "onset_of_direct_absorption_at_1_per_μm_eV": 3.99, "onset_above_band_gap_eV": 0.14, "onset_of_direct_absorption_at_10_per_μm_eV": 4.2, "direct_absorption_at_589_nm_per_μm": 0, "efficiency_of_an_ideal_solar_cell_0.5_μm_thick_by_direct_absorption_percent": 0.0}, "measured": ["Measured on SrCrO4 (P21/c): refractive index 2.01."], "structure": {"origin_choice": 2, "cell": {"a": 5.189, "c": 12.326}, "sites": [["Sr", "4a", 0, 0.25, 0.125], ["Cr", "4b", 0, 0.25, 0.625], ["O", "16f", 0.1068, 0.01, 0.6994]], "relaxed_in": "r²SCAN", "starting_structure": "a calculated one from the Open Quantum Materials Database"}, "ground_state": {"method": "r²SCAN", "program": "dft", "energy_above_hull_meV_per_atom": 14, "magnetic_order": "none"}, "notes_on_the_results": {"notes": ["Every transition is moved up by 1.14 eV, which makes the least direct gap 3.93 eV, as in HSE06. The band gap in HSE06 is 3.85 eV, and without phonons nothing is absorbed between the two.", "The transition across r²SCAN's least direct gap, at a point near k = (0.08, 0.05, 0.05), is forbidden or nearly so: its Kane energy 2|p|²/m is under 0.01 eV. The first transition at that point whose mean Kane energy is 1 eV or more lies 0.64 eV higher.", "Some polarisation reaches 1 per μm at 3.97 eV, and at 4.16 eV all of them do, a spread of 0.19 eV. By axis, it is first reached at 4.16 eV across c and 3.97 eV along c.", "Up to 11 eV, the mean ε₂, smoothed, has peaks of 7.6 at 4.6 eV, 4.9 at 6.4 eV, 6.9 at 8.4 eV and 3.4 at 9.7 eV.", "The remaining notes are on the crystal's structure and ground state.", "The crystal lies 14 meV per atom above another structure of this formula, a measured one (COD 9014695) in space group P2_1/c."]}, "run_times": {"this_property": ["HSE06 single point with band energies (12 atoms, 75 k-points, bands at 2 k-points): 22 s on 16 vCPUs (AMD EPYC).", "r²SCAN single point with independent-particle optics, 2 runs (12 atoms, 128 k-points): 12 s (1 k-point for the optics, 40 empty bands) and 98 s (57 empty bands) on 4 vCPUs (AMD EPYC).", "Together these used 13 vCPU-minutes."]}}